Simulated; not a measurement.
{"material": "Au(001) on NiGe(111) (MnP structure)", "family": "metal films on silicides and a germanide", "design": {"metal": "Au(001)", "substrate": "NiGe(111)"}, "interface": "Au(001) on NiGe(111) (MnP structure)", "metal_structure": "fcc", "model": "A clean film on a clean face, at 0 K. It is strained to a common cell with at least six of its atoms to a layer, and never to a smaller one or a multiple of that, even where the two lattices match, so it usually meets the face at many different sites. The work of adhesion is the work to part them, or twice the metal's surface energy if that is less. The contact angle follows from it by the Young–Dupré equation.", "method": "r²SCAN+rVV10 with PAW at 450 eV, in the DFT code. The learned potential PET-MAD searched for the face's reconstruction and the film's placing, and DFT relaxed the lowest that it found, with the ceramic's lower half held and the film's outer layers rigid. There is no dipole correction. The metal's surface energy is for the film's own strain, by r²SCAN+rVV10, with its own PAW datasets and a smooth cutoff centred on 420 eV. The crystal was strained in the plane as the film is, and its planes' spacing was relaxed. A slab of eight such planes, with one cell in the plane and so no room to reconstruct, was relaxed, and counted from that crystal. With no strain that method gives 1.38 J/m², against 1.39 at 450 eV in the DFT code. Each material's crystal, the ceramic's surface energy and an insulator's band edges were calculated once beforehand, and aren't among this design's timed runs. The crystals and edges are from the DFT code, and a surface energy whose method isn't given above is from the DFT code.", "check_against_measurements": {"summary": "No measurement of wetting was found for these crystals, so the values are unchecked. On insulating oxides and halides, the same method's changes were 0.73 J/m² off, against 0.84 for predicting none.", "properties": {}}, "caution": "Some of these results are doubtful; see the notes after them.", "work_of_adhesion_J_per_m2": 2.26, "work_to_part_J_per_m2": 2.26, "work_to_part_before_sides_relax_J_per_m2": 2.41, "work_to_part_by_PET_MAD_J_per_m2": 1.81, "given_back_as_sides_relax_J_per_m2": {"film": 0.04, "ceramic": 0.11}, "contact_angle_degrees": 58, "metal_surface_energy_J_per_m2": 1.48, "ceramic_surface_energy_mean_of_both_faces_J_per_m2": 1.65, "first_layer_above_highest_ceramic_atom_angstrom": 1.88, "first_layer_to_nearest_ceramic_atom": {"Au–Ge": {"least_angstrom": 2.47, "mean_angstrom": 2.55, "film_atoms": 9, "film_atoms_near_the_least": 9, "near_means_within_angstrom": 0.35}, "Au–Ni": {"least_angstrom": 2.71, "mean_angstrom": 3.1, "film_atoms": 9, "film_atoms_near_the_least": 6, "near_means_within_angstrom": 0.35}}, "in_the_top_angstrom_of_a_cell_of_the_bare_face": "3 Ge", "area_angstrom2": 81.6, "film_principal_strains": [0.0615, 0.0161], "angle_as_laid_between_film_shortest_in_plane_bond_and_face_shortest_repeat_degrees": 44.6, "k_mesh": [4, 2, 1], "crystals": ["NiGe is indexed in Pnma, with a = 5.301 Å, b = 3.433 Å, c = 5.782 Å, as DFT relaxed it. It started from the Crystallography Open Database's entry 9008935, which PET-MAD relaxed first."], "structure_relaxed_by_PET_MAD": {"cell_angstrom": [[-1.866, 6.46, 0.0], [-10.765, -6.46, 0.0], [0.0, 0.0, 27.944]], "elements": ["Ge", "Ge", "Ni", "Ni", "Ge", "Ge", "Ge", "Ge", "Ni", "Ni", "Ge", "Ge", "Ni", "Ni", "Ni", "Ni", "Ge", "Ge", "Ni", "Ni", "Ge", "Ge", "Ge", "Ge", "Ni", "Ni", "Ge", "Ge", "Ni", "Ni", "Ni", "Ni", "Ge", "Ge", "Ni", "Ni", "Ge", "Ge", "Ge", "Ge", "Ni", "Ni", "Ge", "Ge", "Ni", "Ni", "Ni", "Ni", "Ge", "Ge", "Ni", "Ni", "Ge", "Ge", "Ge", "Ge", "Ni", "Ni", "Ge", "Ge", "Ni", "Ni", "Ni", "Ni", "Au", "Au", "Au", "Au", "Au", "Au", "Au", "Au", "Au", "Au", "Au", "Au", "Au", "Au", "Au", "Au", "Au", "Au", "Au", "Au", "Au", "Au", "Au", "Au", "Au", "Au", "Au", "Au", "Au", "Au", "Au", "Au", "Au", "Au", "Au", "Au"], "positions_angstrom": [[-5.816, 2.986, 5.5], [-10.265, -3.475, 5.5], [-5.622, -1.825, 5.874], [-11.937, -1.825, 5.874], [-4.12, -0.046, 5.765], [-10.436, -0.046, 5.765], [-3.363, 5.435, 5.924], [-7.812, -1.025, 5.924], [-6.379, 0.759, 6.163], [-10.828, -5.702, 6.163], [-1.985, 2.28, 6.201], [-8.301, 2.28, 6.201], [-4.21, 1.978, 6.999], [-8.659, -4.482, 6.999], [-3.294, -1.88, 7.229], [-9.61, -1.88, 7.229], [-5.588, -2.216, 8.124], [-11.903, -2.216, 8.124], [-1.098, -0.646, 8.326], [-7.413, -0.646, 8.326], [-5.98, 1.18, 8.425], [-10.429, -5.28, 8.425], [-3.387, 0.144, 8.519], [-9.702, 0.144, 8.519], [-1.968, 1.981, 8.674], [-8.284, 1.981, 8.674], [-3.775, 3.539, 8.74], [-8.224, -2.922, 8.74], [-6.042, 3.192, 9.642], [-10.491, -3.268, 9.642], [-5.157, -0.655, 9.914], [-11.472, -0.655, 9.914], [-2.946, 5.501, 10.685], [-7.403, -0.971, 10.682], [-2.956, 0.493, 10.848], [-9.274, 0.494, 10.855], [-1.511, 2.334, 10.954], [-7.854, 2.355, 10.954], [-5.124, 1.327, 11.424], [-9.576, -5.161, 11.474], [-3.823, 3.216, 10.989], [-8.263, -3.274, 11.02], [-3.836, -1.768, 11.525], [-10.137, -1.757, 11.513], [-1.588, 4.311, 12.163], [-6.04, -2.143, 12.192], [-0.872, 0.647, 12.506], [-7.162, 0.658, 12.451], [-2.926, 0.247, 13.939], [-9.182, 0.183, 14.221], [-5.126, 1.104, 13.862], [-9.541, -5.466, 13.899], [-4.376, 3.252, 14.493], [-8.931, -3.235, 14.347], [-7.063, 2.643, 13.925], [-0.778, 2.555, 14.037], [-4.296, -1.635, 14.013], [-10.616, -1.661, 13.92], [-6.452, -0.796, 14.285], [-12.778, -0.939, 14.248], [-3.846, 4.863, 12.915], [-8.273, -1.553, 12.914], [-2.908, 2.272, 12.965], [-7.327, -4.288, 13.042], [-5.608, 1.904, 16.413], [-3.554, -0.182, 16.362], [-3.256, 4.262, 16.487], [-7.764, -0.163, 16.403], [-5.717, -2.434, 16.258], [-9.94, -2.26, 16.513], [-9.753, 1.958, 16.334], [-12.164, -4.442, 16.439], [-11.929, -0.052, 16.448], [-5.479, 4.145, 18.392], [-3.48, 2.001, 18.406], [-1.448, -0.108, 18.432], [-7.648, 2.01, 18.4], [-5.636, -0.206, 18.391], [-9.813, -0.116, 18.435], [-7.766, -2.328, 18.391], [-12.01, -2.266, 18.469], [-9.983, -4.439, 18.435], [-5.544, 2.013, 20.394], [-3.518, -0.14, 20.394], [-3.359, 4.166, 20.394], [-7.728, -0.14, 20.394], [-5.703, -2.294, 20.394], [-9.913, -2.294, 20.394], [-9.754, 2.013, 20.394], [-12.098, -4.447, 20.394], [-11.939, -0.14, 20.394], [-5.464, 4.166, 22.444], [-3.438, 2.013, 22.444], [-1.413, -0.14, 22.444], [-7.649, 2.013, 22.444], [-5.623, -0.14, 22.444], [-9.834, -0.14, 22.444], [-7.808, -2.294, 22.444], [-12.018, -2.294, 22.444], [-9.993, -4.447, 22.444]]}, "structure_relaxed_by_DFT": {"cell_angstrom": [[-1.866, 6.46, 0.0], [-10.765, -6.46, 0.0], [0.0, 0.0, 27.944]], "elements": ["Ge", "Ge", "Ni", "Ni", "Ge", "Ge", "Ge", "Ge", "Ni", "Ni", "Ge", "Ge", "Ni", "Ni", "Ni", "Ni", "Ge", "Ge", "Ni", "Ni", "Ge", "Ge", "Ge", "Ge", "Ni", "Ni", "Ge", "Ge", "Ni", "Ni", "Ni", "Ni", "Ge", "Ge", "Ni", "Ni", "Ge", "Ge", "Ge", "Ge", "Ni", "Ni", "Ge", "Ge", "Ni", "Ni", "Ni", "Ni", "Ge", "Ge", "Ni", "Ni", "Ge", "Ge", "Ge", "Ge", "Ni", "Ni", "Ge", "Ge", "Ni", "Ni", "Ni", "Ni", "Au", "Au", "Au", "Au", "Au", "Au", "Au", "Au", "Au", "Au", "Au", "Au", "Au", "Au", "Au", "Au", "Au", "Au", "Au", "Au", "Au", "Au", "Au", "Au", "Au", "Au", "Au", "Au", "Au", "Au", "Au", "Au", "Au", "Au", "Au", "Au"], "positions_angstrom": [[-5.816, 2.986, 5.5], [-10.265, -3.475, 5.5], [-5.622, -1.825, 5.874], [-11.937, -1.825, 5.874], [-4.12, -0.046, 5.765], [-10.436, -0.046, 5.765], [-3.363, 5.435, 5.924], [-7.812, -1.025, 5.924], [-6.379, 0.759, 6.163], [-10.828, -5.702, 6.163], [-1.985, 2.28, 6.201], [-8.301, 2.28, 6.201], [-4.21, 1.978, 6.999], [-8.659, -4.482, 6.999], [-3.294, -1.88, 7.229], [-9.61, -1.88, 7.229], [-5.588, -2.216, 8.124], [-11.903, -2.216, 8.124], [-1.098, -0.646, 8.326], [-7.413, -0.646, 8.326], [-5.98, 1.18, 8.425], [-10.429, -5.28, 8.425], [-3.387, 0.144, 8.519], [-9.702, 0.144, 8.519], [-1.968, 1.981, 8.674], [-8.284, 1.981, 8.674], [-3.775, 3.539, 8.74], [-8.224, -2.922, 8.74], [-6.042, 3.192, 9.642], [-10.491, -3.268, 9.642], [-5.157, -0.655, 9.914], [-11.472, -0.655, 9.914], [-2.957, 5.504, 10.68], [-7.398, -0.967, 10.673], [-2.964, 0.488, 10.858], [-9.272, 0.482, 10.877], [-1.521, 2.329, 10.94], [-7.857, 2.357, 10.935], [-5.146, 1.337, 11.389], [-9.593, -5.159, 11.443], [-3.825, 3.219, 10.986], [-8.264, -3.278, 11.02], [-3.841, -1.752, 11.518], [-10.144, -1.755, 11.494], [-1.592, 4.295, 12.131], [-6.044, -2.167, 12.166], [-0.875, 0.676, 12.503], [-7.174, 0.704, 12.436], [-2.91, 0.281, 13.924], [-9.163, 0.21, 14.192], [-5.118, 1.119, 13.83], [-9.524, -5.442, 13.869], [-4.4, 3.271, 14.44], [-8.934, -3.186, 14.278], [-7.061, 2.65, 13.926], [-0.754, 2.606, 13.97], [-4.31, -1.598, 13.977], [-10.616, -1.613, 13.881], [-6.455, -0.768, 14.22], [-12.782, -0.922, 14.199], [-3.855, 4.902, 12.882], [-8.285, -1.495, 12.85], [-2.91, 2.299, 12.961], [-7.325, -4.26, 13.03], [-5.615, 1.972, 16.358], [-3.592, -0.177, 16.295], [-3.218, 4.311, 16.347], [-7.746, -0.115, 16.326], [-5.76, -2.408, 16.18], [-9.97, -2.296, 16.442], [-9.762, 1.995, 16.243], [-12.155, -4.482, 16.311], [-11.869, -0.06, 16.372], [-5.461, 4.155, 18.237], [-3.47, 2.017, 18.239], [-1.452, -0.089, 18.27], [-7.667, 2.024, 18.271], [-5.636, -0.205, 18.251], [-9.808, -0.108, 18.289], [-7.779, -2.311, 18.242], [-12.03, -2.275, 18.328], [-9.991, -4.444, 18.289], [-5.549, 2.013, 20.18], [-3.523, -0.14, 20.18], [-3.364, 4.166, 20.18], [-7.734, -0.14, 20.18], [-5.708, -2.294, 20.18], [-9.918, -2.294, 20.18], [-9.759, 2.013, 20.18], [-12.103, -4.447, 20.18], [-11.944, -0.14, 20.18], [-5.469, 4.167, 22.231], [-3.444, 2.013, 22.231], [-1.418, -0.14, 22.231], [-7.654, 2.013, 22.231], [-5.628, -0.14, 22.231], [-9.839, -0.14, 22.231], [-7.813, -2.294, 22.231], [-12.024, -2.294, 22.231], [-9.998, -4.447, 22.231]]}, "notes_on_the_results": {"warnings": ["To fit the cell, the film's area is enlarged by over 5%. The metal's surface energy is that strained film's. The comparison with measurements used unstrained ones, so it doesn't test this one.", "The work to part, the contact angle and any cap on the work of adhesion are the strained film's too. A thick film or a drop would shed the strain, and its values would need a less strained cell."]}, "run_times": ["search of a film's placings with PET-MAD (100 atoms): 107 s on 16 vCPUs (AMD EPYC).", "r²SCAN+rVV10 relaxation of a slab, 5 runs (36 to 100 atoms): 106 to 644 s each on 16 vCPUs (AMD EPYC, Intel Xeon).", "r²SCAN+rVV10 relaxation of a metal's crystal and slab, 2 runs (8 atoms): 34 to 42 s each on 16 vCPUs (AMD EPYC, Intel Xeon)."]}